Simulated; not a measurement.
{"formula": "BiAuO2", "space_group": "P2_1/m", "property": "electric field gradients and quadrupole couplings", "method": {"name": "r²SCAN", "program": "dft", "known_error": "These runs use's own PAW data, which differ from the ground state's."}, "notes": ["Spin–orbit coupling is left out, which can move the gradients at and beside Bi and Au. In our tests it moved some heavy elements' by next to nothing, and Bi's in Bi₂Se₃ by over half.", "The remaining notes are on the crystal's structure and ground state.", "In our tests on compounds of Rh, Ir, Pd, Pt or Au with oxygen or a halogen, the gap in r²SCAN was typically 30 to 50% narrower than HSE06's, which may itself be too wide.", "With spin–orbit coupling a gap in r²SCAN is usually too narrow, so it needn't be nearer the real one than the gap without."], "caution": "The crystal's structure or ground state is in some doubt; see the notes after the results.", "structure": {"cell": {"a": 6.435, "b": 3.612, "c": 6.717, "beta": 116.11}, "sites": [["Bi", "2e", 0.0695, 0.25, 0.2657], ["Au", "2e", 0.4706, 0.25, 0.8115], ["O", "2e", 0.1215, 0.25, 0.6925], ["O", "2e", 0.8172, 0.25, 0.9171]], "relaxed_in": "r²SCAN", "starting_structure": "a calculated one from the Materials Project"}, "values": {"sites": {"Bi": {"Vzz_1e21_V_per_m2": -35.2, "asymmetry": 0.59, "Vzz_axis": "at 20° to its shortest bond (to O)", "isotope": "209Bi", "quadrupole_coupling_size_MHz": 359, "highest_NQR_line_MHz": 58.2}, "Au": {"Vzz_1e21_V_per_m2": -35.9, "asymmetry": 0.05, "isotope": "197Au", "quadrupole_coupling_size_MHz": 475, "highest_NQR_line_MHz": 238}, "O1": {"Vzz_1e21_V_per_m2": -8.49, "asymmetry": 0.71, "isotope": "17O", "quadrupole_coupling_size_MHz": 5.25, "highest_NQR_line_MHz": 1.46}, "O2": {"Vzz_1e21_V_per_m2": 7.36, "asymmetry": 0.78, "isotope": "17O", "quadrupole_coupling_size_MHz": 4.55, "highest_NQR_line_MHz": 1.25}}}, "ground_state": {"method": "r²SCAN", "program": "dft", "energy_above_hull_meV_per_atom": 49, "magnetic_order": "none"}, "notes_on_the_results": {"notes": ["The gradients are for atoms at rest. Vzz is the tensor's principal value of largest size. A coupling is the size of eQVzz/h, for the isotope's tabulated quadrupole moment Q (Stone, IAEA, INDC(NDS)-0833, 2021, and for Bi arXiv:2503.19488). A site's number counts its element's sites in the structure's order.", "By Löwdin's projections in the DFT code, Bi's p orbital along the axis of Vzz holds 0.67 electrons, and the two across it 0.52 each on average. These counts move charge from anions to cations, so they compare only between sites with like neighbours, and to about 0.03 electron. In our tests an imbalance of under 0.2 electron followed the gradient poorly.", "The gradient at Au is less sure than the known error says. Those of linear gold(I) were 11 to 38% too small, and those of square-planar gold(III) up to 1.9 mm/s off, most of all where the measured one is near zero.", "The remaining notes are on the crystal's structure and ground state.", "Learned potentials relaxed some other structures of this formula and put them higher, and DFT didn't calculate them, so one may still be lower."]}, "run_times": {"this_property": ["r²SCAN single point with electric field gradients (8 atoms, 270 k-points): 14 s on 4 vCPUs (Intel Xeon).", "r²SCAN single point (8 atoms, 270 k-points): 18 s on 4 vCPUs (AMD EPYC).", "Together these used 2.1 vCPU-minutes."]}}